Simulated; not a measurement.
{"formula": "MgAl2O4", "space_group": "Fd-3m", "property": "band gap's change with temperature", "method": {"name": "the non-adiabatic theory of Allen, Heine and Cardona, with r²SCAN's electrons and harmonic phonons from displaced atoms in a supercell, and a learned potential's thermal expansion", "program": "VASP 6.6.1, with our DFT code for the Born charges, the electronic permittivity and the expansion's effect on the gap; UPET 0.3.1 for the learned potentials; phonopy 4.13.0 to test the phonons; and our own scripts for the force constants, the longest polar waves, Fröhlich's estimate and the expansion", "known_error": "In our tests on tetrahedral group IV, III–V and II–VI semiconductors, 12 slopes near 300 K were typically 12% off measurement, mostly too gentle, and 15 zero-point shifts 40% off (most against the values in Miglio et al., arXiv:2011.12765), mostly too large in size, but other crystals may err far more: in LiH the method missed nearly all of the gap's measured fall from 0 to 300 K."}, "notes": ["Each shift, and each change of the cell, is from the static crystal, whose atoms are at rest. A band edge's shift is positive upward in energy. The edges' wave vectors are the ground state's, and a real or warm crystal may order its valleys otherwise. Excitons, spin–orbit coupling and the phonons' anharmonicity are left out.", "The thermal expansion is by the quasi-harmonic approximation to first order, in the learned potential PET-OMAD, on a structure that the potential relaxed and DFT didn't. Its strains are put on the cell that is given, and DFT gives their effect on the gap.", "Such potentials' expansions are typically 10 to 20% off measurement, and sometimes far more.", "The phonons were calculated in one supercell, of 112 atoms and with one wave vector for its electrons, and interpolated to a mesh of 16×16×16, with a correction for longer polar waves.", "A broadening of the levels by 20 meV leaves the polar phonons' part of the slope unsure by about 20%, and usually too steep.", "Fröhlich's binding, αħω, is what the field of the polar phonons alone would give a carrier at its band edge, and is only for comparison. Its mass is the square of the mean of √m over directions and over the edge's bands, a polar phonon's energy from the edge.", "A band edge's k is in the reciprocal vectors of the cell that is given.", "The gap at 300 K is the ground state's gap plus the shift, so it has that gap's error.", "The remaining notes are on the crystal's structure and ground state.", "The gap in r²SCAN is typically 20 to 30% too narrow, by our tests."], "caution": "Some of these results are doubtful; see the notes after them.", "structure": {"origin_choice": 2, "cell": {"a": 8.084}, "sites": [["Mg", "8a", 0.125, 0.125, 0.125], ["Al", "16d", 0.5, 0.5, 0.5], ["O", "32e", 0.2636, 0.2636, 0.2636]], "relaxed_in": "r²SCAN", "starting_structure": "a measured one from the Crystallography Open Database"}, "values": {"slope_at_300_K_meV_per_K": -0.71, "zero_point_shift_meV": -801, "shift_at_300_K_meV": -893, "change_from_0_to_300_K_meV": -92, "band_gap_at_300_K_in_r²SCAN_eV": 5.3, "by_vibrations_at_a_fixed_lattice": {"slope_at_300_K_meV_per_K": -0.53, "zero_point_shift_meV": -702, "shift_at_300_K_meV": -772}, "by_thermal_expansion": {"slope_at_300_K_meV_per_K": -0.18, "zero_point_shift_meV": -99, "shift_at_300_K_meV": -121}, "valence_edge_at_a_fixed_lattice": {"at": "a point near k = (0.24, 0.24, 0.05)", "slope_at_300_K_meV_per_K": 0.31, "zero_point_shift_meV": 461, "shift_at_300_K_meV": 501}, "conduction_edge_at_a_fixed_lattice": {"at": "Γ", "slope_at_300_K_meV_per_K": -0.22, "zero_point_shift_meV": -241, "shift_at_300_K_meV": -270}, "frohlich_coupling": {"hole": 7.2, "electron": 1.6}, "frohlich_binding_meV": {"hole": 725, "electron": 161}, "frohlich_mass_m_e": {"hole": 8.1, "electron": 0.4}, "mean_electronic_permittivity": 2.9, "mean_static_permittivity": 7.8, "mean_polar_phonon_meV": 101, "mean_phonon_meV": 59, "rms_displacement_along_one_axis_pm": {"O": {"0 K": 4.9, "300 K": 6.2}, "Mg": {"0 K": 4.6, "300 K": 6.2}, "Al": {"0 K": 4.2, "300 K": 5.7}}, "volume_change_in_a_learned_potential_percent": {"0 K": 0.99, "300 K": 1.23}}, "measured": ["Measured: electronic permittivity 3 (square of refractive index).", "Measured: electronic permittivity 2.77 (300 K, infrared reflectance).", "Measured: static permittivity 8.5 (spinel).", "Measured: static permittivity 8.2 (spinel, ceramic, at 1 MHz).", "Measured: static permittivity 8.4 (spinel, single crystal, 298 K, at 1 MHz)."], "ground_state": {"method": "r²SCAN", "program": "our DFT code", "energy_above_hull_meV_per_atom": 0, "band_gap_eV": 6.2, "magnetic_order": "none"}, "notes_on_the_results": {"notes": ["A second learned potential, PET-MAD, gives its own expansion, likewise of a structure that it relaxed, which moves the gap by −103 meV at 0 K and −127 meV at 300 K, with a slope of −0.187 meV/K.", "Halving that mesh moves the shifts at 0 and 300 K by 10 and 11 meV, and the slope by 0.02 meV/K.", "A hole couples so strongly that it may well trap itself, which this theory leaves out.", "In VASP's runs for the vibrations, the gap between the wave vectors of the ground state's edges is 6.21 eV before any shift."]}, "run_times": {"this_property": ["Our DFT code, r²SCAN single point, 8 runs (14 atoms): from 2 s (4×4×4 k-mesh) to 4 s (7×7×7 k-mesh) on 4 vCPUs (Intel Xeon), summing to 26 s.", "Our DFT code, r²SCAN DFPT permittivity and Born charges with their ground state (14 atoms, 4×4×4 k-mesh, 4×4×4 k-mesh for the field's response in a reduced basis): 45 s on 4 vCPUs (Intel Xeon).", "The learned potential PET-OMAD, relaxation, and quasi-harmonic phonons in supercells (14-atom unit cell): 62 s on 4 vCPUs (AMD EPYC).", "Our DFT code, r²SCAN single point with band energies, 8 runs (14 atoms, 4×4×4 k-mesh): from 2 s (bands at 1 k-point) to 5 s (bands at 24 k-points) on 4 vCPUs (Intel Xeon), summing to 28 s.", "The learned potential PET-MAD, relaxation, and quasi-harmonic phonons in supercells (14-atom unit cell): 66 s on 4 vCPUs (AMD EPYC)."]}}